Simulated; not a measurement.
{"formula": "CsNa2TlCl6", "space_group": "R3", "property": "effective masses", "method": {"name": "r²SCAN+rVV10 without spin–orbit coupling or phonons, as the bare bands' conductivity masses, averaged over each edge's carriers at 300 K", "program": "The DFT code and BoltzTraP2 26.3.1", "known_error": "We have no test on bands as narrow as its holes', whose masses depend strongly on the functional, and whose real carriers often hop as small polarons, while in our tests the electrons' masses of 12 semiconductors were 8% off HSE06's."}, "notes": ["A carrier's mass is the harmonic mean over directions.", "The distance to the next band is the least at one k-point, among the states within 0.1 eV of the edge.", "Spin–orbit coupling on its heavy atoms can change the masses markedly.", "Values are capped at 50 mₑ. A heavier mass is only rough, and the interpolation's noise can make it far too light.", "Coordinates of k are in the reciprocal axes of the conventional cell.", "The remaining notes are on the crystal's structure and ground state.", "The gap of a halide in r²SCAN+rVV10 is typically 25 to 35% too narrow, by our tests."], "structure": {"cell": {"a": 7.077, "c": 19.502}, "sites": [["Cs", "3a", 0, 0, 0], ["Na", "3a", 0, 0, 0.2162], ["Na", "3a", 0, 0, 0.7402], ["Tl", "3a", 0, 0, 0.5498], ["Cl", "9b", 0.0074, 0.317, 0.4784], ["Cl", "9b", 0.1333, 0.7897, 0.3041]], "relaxed_in": "r²SCAN+rVV10", "starting_structure": "a calculated one from the Alexandria database"}, "values": {"electron_mass_mₑ": 1.5, "electron_masses_by_direction_mₑ": {"in the ab plane": 1.2, "along c": 3.0}, "electron_density_of_states_mass_mₑ": 1.3, "effective_density_of_conduction_states_at_300_K_per_cm3": 3.9e+19, "conduction_bottom_at": "Γ", "distance_to_the_next_conduction_band_eV": 3.8, "hole_mass_mₑ": 5.5, "hole_masses_by_direction_mₑ": {"in the ab plane": 3.8, "along c": "over 50"}, "hole_density_of_states_mass_mₑ": 14, "effective_density_of_valence_states_at_300_K_per_cm3": 1.3e+21, "valence_top_at": "near k = (0, 0, 0.6)", "distance_to_the_next_valence_band_eV": 0.0}, "ground_state": {"method": "r²SCAN+rVV10", "program": "dft", "energy_above_hull_meV_per_atom": 52, "magnetic_order": "none"}, "notes_on_the_results": {"notes": ["The valence band comes within 0.02 eV of its top at Γ too.", "Holes, whose edge lies at a point near k = (0, 0, 0.6): 3.77 mₑ in the ab plane and 61 along c, with a harmonic mean of 5.48. Their band comes within 0.02 eV of that edge at Γ, where the gap counts as direct. Their density-of-states mass, with all bands and valleys, is 13.7 mₑ. Two bands meet at the edge, to within 5 meV."]}, "run_times": {"this_property": ["r²SCAN+rVV10 single point with band energies (10 atoms, 50 k-points, bands at 40 k-points): 21 s on 4 vCPUs (Intel Xeon).", "r²SCAN+rVV10 single point with band energies, 4 runs (10 atoms, 50 k-points): from 12 s (bands at 183 k-points) to 29 s (bands at 275 k-points) on 16 vCPUs, summing to 81 s.", "BoltzTraP2, band interpolation and Boltzmann transport (10 atoms, 7 bands, 474 irreducible k-points): 6 s on 4 vCPUs (Intel Xeon).", "Together these used 23 vCPU-minutes."]}}